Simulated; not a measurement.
{"formula": "BiB3O6", "space_group": "C2", "property": "the elastic constants, and the bulk, shear and Young's moduli", "method": {"name": "small strains, starting from the crystal as relaxed in RPBE", "program": "our DFT code", "run_in": "RPBE", "as_run": ["Our DFT code strained the relaxed crystal, in RPBE."], "by_quantity": ["bulk modulus: RPBE, Hill's mean"], "in_general": "The cell is strained slightly along each independent direction, its atoms are relaxed, and the elastic constants are read from the stresses, in the ground state's own method and magnetic order. The moduli are Hill's means for a dense polycrystal at 0 K. They say how a perfect crystal gives at first, and nothing of when it yields or breaks. Our DFT code, VASP or ABINIT gives the forces and stresses, and our own scripts fit the constants to them. Outside our DFT code they also relax the atoms, and they correct VASP's stress for its cutoff."}, "notes": ["Our DFT code strained the relaxed crystal, in RPBE."], "caution": "Some of these results are doubtful; see the notes after them.", "structure": {"cell": {"a": 6.852, "b": 5.798, "c": 6.821, "beta": 103.86}, "sites": [["Bi", "2a", 0, 0, 0], ["B", "2b", 0, 0.799, 0.5], ["B", "4c", 0.2527, 0.6209, 0.3066], ["O", "4c", 0.0939, 0.9521, 0.6782], ["O", "4c", 0.1572, 0.6513, 0.4563], ["O", "4c", 0.2185, 0.7349, 0.1221]], "relaxed_in": "RPBE", "starting_structure": "a measured one from the Crystallography Open Database"}, "values": {"bulk_modulus_in_GPa": 47, "shear_modulus_in_GPa": 23, "Young's_modulus_in_GPa": 60}, "notes_on_the_results": {"notes": ["Elastic constants in GPa (atoms relaxed under strains of about 1%, x along a and y in the plane of a and b): C₁₁ = 135, C₁₂ = 66.6, C₁₃ = 54.8, C₂₂ = 53.4, C₂₃ = 15.8, C₃₃ = 117, C₄₄ = 7.1, C₅₅ = 50.3, C₆₆ = 61.6, C₁₅ = −38.4, C₂₅ = −5.6, C₃₅ = −55.9, C₄₆ = −6.6.", "A polycrystal, by Hill's mean: bulk modulus 47.4 GPa, shear modulus 23.3 GPa, Young's modulus 60.0 GPa, Poisson's ratio 0.29. The crystal is so anisotropic that the mean is only a rough guide, since Reuss's and Voigt's bounds put the bulk modulus between 30.4 and 64.4 GPa and the shear modulus between 11.5 and 35.0 GPa."]}, "run_times": {"this_calculation": ["Our DFT code, RPBE relaxation in a fixed cell for the elastic constants, 5 runs (10 atoms, 147 k-points): from 7 s (2 steps) to 64 s (8 steps) on 4 vCPUs, summing to 3.5 min.", "Our DFT code, RPBE relaxation in a fixed cell for the elastic constants, 4 runs (10 atoms, 147 k-points): from 20 s (9 steps) to 33 s (7 steps) on 16 vCPUs, summing to 1.8 min.", "Together these used 43 vCPU-minutes."]}}